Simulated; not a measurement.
{"formula": "C12H16Cl3Cu3N4", "space_group": "P-1", "property": "orbital make-up of the electronic states", "method": {"name": "r²SCAN+rVV10, with Löwdin's projections of the states", "program": "our DFT code", "known_error": "In our tests on 61 crystals, our DFT code and VASP agreed within 0.05 eV on a centre and 1 point on a share nine times in ten, but another choice of orbitals often changes a share by 10 to 60% of itself, and typically moves a centre by 0.1 eV, or by 0.3 for an early metal's d and 0.7 for a metal's p."}, "notes": ["Our DFT code projects the states on free atoms' orbitals, made orthogonal by Löwdin's method, and our own script averages over energy, so counts and shares are approximate.", "A shell's centre is the mean energy of the middle 80% of its filled states, over all its element's atoms, and its marks are the means around their 10% and 90% points. Its count includes its share of the bonds, so a formally empty shell has one too.", "What a shell has below the lowest energy that is counted, as in the 2s bands of N, O and F, is left out, so its count can be short.", "Energies are from the valence-band top, and states are counted down to −12 eV. A shell may have gaps between its marks, so its centre is a mean and needn't be a level. Weight in a distant band can pull a mark far out, and the centre too.", "The shares of the highest filled and the lowest empty state are means over any states that are degenerate with them. Those within 0.3 eV can differ, since a flatter band nearby can outweigh that state.", "The rest of the states lies in shells that aren't named, such as most elements' outer s, or in no orbital, as between the atoms. Most metals' empty p shells aren't projected on, so their neighbours' counts and shares take in part of that weight.", "The remaining notes are on the crystal's structure and ground state.", "r²SCAN binds monovalent Cu in halides too weakly against divalent Cu and the metal, by 0.3 to 0.5 eV for each Cu atom in our tests against measurement. So it makes the real CuCl, CuBr and CuI unstable, and halides with less Cu too stable.", "r²SCAN+rVV10 puts Cu's and Ag's filled d levels too high, so such a compound's gap is typically 0.6 to 1.1 eV too narrow, and can close."], "structure": {"cell": {"a": 6.995, "b": 9.04, "c": 12.876, "alpha": 83.22, "beta": 85.95, "gamma": 82.18}, "sites": [["N", "2i", 0.0407, 0.2327, 0.014], ["N", "2i", 0.1247, 0.8652, 0.152], ["N", "2i", 0.3711, 0.2371, 0.4469], ["N", "2i", 0.4039, 0.8463, 0.3802], ["H", "2i", 0.0773, 0.6847, 0.5222], ["H", "2i", 0.0928, 0.733, 0.3837], ["H", "2i", 0.1424, 0.0098, 0.8209], ["H", "2i", 0.1621, 0.5568, 0.898], ["H", "2i", 0.1843, 0.0928, 0.5225], ["H", "2i", 0.2051, 0.5578, 0.4399], ["H", "2i", 0.2872, 0.0904, 0.9733], ["H", "2i", 0.3188, 0.5073, 1.0031], ["H", "2i", 0.2859, 0.6496, 0.6833], ["H", "2i", 0.3724, 0.6463, 0.9006], ["H", "2i", 0.3493, 0.4998, 0.6073], ["H", "2i", 0.3851, 0.0186, 0.6763], ["H", "2i", 0.4456, 0.5985, 0.1482], ["H", "2i", 0.4833, 0.7834, 0.1675], ["H", "2i", 0.476, 0.2796, 0.9591], ["H", "2i", 0.4744, 0.4453, 0.3162], ["Cu", "2i", 0.1583, 0.2803, 0.1356], ["Cu", "2i", 0.2123, 0.2719, 0.329], ["Cu", "2i", 0.2386, 0.9346, 0.2687], ["C", "2i", 0.0608, 0.0883, 0.8699], ["C", "2i", 0.141, 0.1341, 0.953], ["C", "2i", 0.1427, 0.7162, 0.0091], ["C", "2i", 0.171, 0.6771, 0.4509], ["C", "2i", 0.2275, 0.7691, 0.091], ["C", "2i", 0.2546, 0.6, 0.9488], ["C", "2i", 0.3168, 0.1403, 0.528], ["C", "2i", 0.3508, 0.7453, 0.4591], ["C", "2i", 0.4036, 0.5951, 0.635], ["C", "2i", 0.4324, 0.7155, 0.1131], ["C", "2i", 0.4273, 0.0996, 0.613], ["C", "2i", 0.4637, 0.7036, 0.5465], ["Cl", "2i", 0.0135, 0.8984, 0.6642], ["Cl", "2i", 0.0955, 0.479, 0.2286], ["Cl", "2i", 0.4385, 0.1226, 0.1675]], "relaxed_in": "r²SCAN+rVV10", "starting_structure": "a measured one from the Crystallography Open Database"}, "values": {"filled_shells": {"N 2p": {"electrons_per_atom": 3.2, "centre_eV": -5.96, "lower_mark_eV": -9.4, "upper_mark_eV": -3.1}, "H 1s": {"electrons_per_atom": 0.6, "centre_eV": -6.32, "lower_mark_eV": -8.4, "upper_mark_eV": -4.5}, "Cu 3d": {"electrons_per_atom": 9.7, "centre_eV": -1.11, "lower_mark_eV": -3.2, "upper_mark_eV": -0.3}, "C 2p": {"electrons_per_atom": 2.6, "centre_eV": -6.22, "lower_mark_eV": -9.3, "upper_mark_eV": -2.9}, "Cl 3p": {"electrons_per_atom": 5.6, "centre_eV": -3.6, "lower_mark_eV": -4.9, "upper_mark_eV": -1.1}}, "shares_within_0.3_eV_of_the_valence_band_top_percent": {"Cu 3d": 71, "Cl 3p": 18, "N 2p": 5, "C 2p": 2, "the rest": 4}, "shares_within_0.3_eV_of_the_conduction_band_bottom_percent": {"N 2p": 48, "C 2p": 36, "Cu 3d": 8, "H 1s": 2, "Cl 3p": 1, "the rest": 5}, "shares_of_the_highest_filled_state_percent": {"Cu 3d": 73, "Cl 3p": 17, "N 2p": 5, "C 2p": 1, "H 1s": 1, "the rest": 4}, "shares_of_the_lowest_empty_state_percent": {"N 2p": 49, "C 2p": 34, "Cu 3d": 7, "H 1s": 3, "Cl 3p": 1, "the rest": 6}}, "ground_state": {"method": "r²SCAN+rVV10", "program": "our DFT code", "energy_above_hull_meV_per_atom": 209, "magnetic_order": "none"}, "notes_on_the_results": {"notes": ["The remaining notes are on the crystal's structure and ground state.", "Its volume ends 8% smaller than in the measured structure from which it began. The calculation leaves out thermal and zero-point expansion."]}, "run_times": {"this_property": ["Our DFT code, r²SCAN+rVV10 single point with density of states (76 atoms, 36 k-points, 280-point k-mesh for the density of states): 5.2 min on 16 vCPUs (AMD EPYC)."]}}